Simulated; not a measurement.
{"formula": "Ca3La3(BO3)5", "space_group": "P6_3mc", "property": "dielectric response", "method": {"name": "r²SCAN perturbation theory, at 0 K", "program": "dft", "known_error": "In our tests against measurements, in r²SCAN, electronic permittivities of main-group and closed-shell compounds were typically 4% too high (65 crystals), and static ones under 20 were 4% off (85, mostly measured at room temperature)."}, "notes": ["The indices and the reflectance, at normal incidence, hold well below the gap and above the vibrations, and the polarisability is by Clausius and Mossotti's relation. A single permittivity is a mean over directions, and the single index and the reflectance follow from the mean electronic permittivity. The principal indices are listed lowest first, and the birefringence is their spread.", "Tensors have x along a and y in the plane of a and b, and a Born tensor is that of the atom at its site's listed position, with a row for each direction of the field. An element's sites are numbered in the structure's order.", "The listed frequencies are harmonic, at Γ and transverse, with each degenerate set given once. Stability away from Γ wasn't calculated.", "The static permittivity is for a cell that keeps its shape, so it leaves out any part from a piezoelectric strain.", "The remaining notes are on the crystal's structure and ground state.", "The gap in r²SCAN is typically 20 to 30% too narrow, by our tests."], "values": {"static_permittivity": 13.7, "electronic_permittivity": 3.42, "ionic_permittivity": 10.2, "refractive_index": 1.85, "principal_refractive_indices": [1.834, 1.856, 1.856], "birefringence": 0.022, "reflectance_below_the_gap": 0.089, "electronic_polarisability_Å3_per_formula_unit": 32.6, "static_permittivity_tensor": [[13.7, 0, 0], [0, 13.7, 0], [0, 0, 13.5]], "electronic_permittivity_tensor": [[3.45, 0, 0], [0, 3.45, 0], [0, 0, 3.36]], "born_charges_e": [{"site": "Ca", "mean": 2.49, "tensor": [[2.49, 0.22, -0.16], [0.22, 2.75, 0.09], [-0.09, 0.05, 2.21]]}, {"site": "La", "mean": 4.05, "tensor": [[4.04, -0.15, -0.14], [-0.15, 3.86, 0.08], [-0.23, 0.13, 4.24]]}, {"site": "B1", "mean": 1.82, "tensor": [[2.51, 0, 0], [0, 2.51, 0], [0, 0, 0.45]]}, {"site": "B2", "mean": 2.14, "tensor": [[2.92, 0, 0], [0, 2.92, 0], [0, 0, 0.59]]}, {"site": "B3", "mean": 2.16, "tensor": [[1.49, 0.74, 0.57], [0.74, 2.35, -0.33], [0.62, -0.36, 2.63]]}, {"site": "O1", "mean": -1.93, "tensor": [[-2.27, 0.19, -0.12], [0.19, -2.05, 0.07], [-0.15, 0.09, -1.49]]}, {"site": "O2", "mean": -1.96, "tensor": [[-1.53, -0.15, -0.28], [-0.15, -1.7, 0.16], [-0.15, 0.09, -2.64]]}, {"site": "O3", "mean": -2.05, "tensor": [[-2.6, 0.24, 0.02], [0.24, -2.32, -0.01], [-0.05, 0.03, -1.22]]}, {"site": "O4", "mean": -2.04, "tensor": [[-2.48, -0.2, -0.14], [-0.13, -1.58, -0.02], [-0.26, -0.11, -2.04]]}], "infrared_active_frequencies_cm-1": [91, 100, 140, 153, 154, 158, 159, 188, 203, 212, 218, 241, 247, 252, 260, 261, 278, 297, 302, 315, 331, 361, 391, 573, 585, 593, 611, 651, 706, 722, 729, 744, 907, 932, 935, 940, 1201, 1234, 1300, 1305, 1315], "permittivity_that_each_adds": [0.11, 1.09, 0.0, 0.72, 1.64, 0.01, 0.1, 2.36, 0.57, 0.5, 0.64, 0.78, 0.06, 0.02, 0.05, 0.03, 0.12, 0.21, 0.01, 0.0, 0.01, 0.56, 0.0, 0.0, 0.02, 0.01, 0.0, 0.03, 0.1, 0.0, 0.05, 0.0, 0.0, 0.0, 0.0, 0.0, 0.15, 0.05, 0.01, 0.11, 0.1], "other_optical_frequencies_cm-1": [90, 96, 96, 106, 110, 128, 137, 139, 144, 156, 159, 160, 179, 193, 196, 199, 202, 207, 213, 222, 232, 243, 244, 248, 254, 257, 278, 279, 280, 289, 293, 302, 306, 339, 342, 351, 365, 374, 381, 565, 587, 606, 616, 625, 637, 637, 707, 720, 741, 772, 909, 929, 933, 948, 1196, 1220, 1233, 1265, 1292, 1317, 1341], "highest_polar_longitudinal_frequency_cm-1": 1375}, "structure": {"cell": {"a": 10.52, "c": 6.393}, "sites": [["Ca", "6c", 0.473, 0.527, 0], ["La", "6c", 0.1563, 0.8437, 0.3202], ["B", "2a", 0, 0, 0.4852], ["B", "2b", "1/3", "2/3", 0.3355], ["B", "6c", 0.1989, 0.8011, 0.7863], ["O", "6c", 0.0754, 0.9246, 0.9786], ["O", "6c", 0.2265, 0.7735, 0.9839], ["O", "6c", 0.4096, 0.5904, 0.3351], ["O", "12d", 0.0724, 0.3738, 0.685]], "relaxed_in": "r²SCAN", "starting_structure": "a measured one from the Crystallography Open Database"}, "ground_state": {"method": "r²SCAN", "program": "dft", "energy_above_hull_meV_per_atom": 0, "magnetic_order": "none"}, "notes_on_the_results": {"notes": ["Of the 10.2 that the ions add to the mean permittivity, 2.36 comes from the vibration at 188 cm⁻¹ (kinetic energy 73% O, 14% La and 11% B), 1.64 from that at 154 cm⁻¹ (62% O, 20% La and 15% B) and 1.09 from that at 100 cm⁻¹ (75% La and 16% O). The lowest vibration that adds 0.1 or more is at 91 cm⁻¹ (75% La and 15% O), and adds 0.11. The polar vibrations' mean frequency, weighted by what each adds and taken over inverse squares, is 169 cm⁻¹.", "The lowest optical vibration's kinetic energy is 95% La, and the highest one's 73% B and 27% O."]}, "run_times": {"this_property": ["r²SCAN DFPT Γ-point phonons, permittivity and Born charges with their ground state (52 atoms, 36 k-points, further k-points of its own for the field's response): 6.3 min on 16 vCPUs (AMD EPYC)."]}}